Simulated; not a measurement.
{"title": "The resistivity that dilute Al adds to Mo", "method": "Plane-wave PAW DFT in our DFT code, at 570 eV with a Fermi–Dirac smearing of 0.1 eV. In a small cell of 64 sites, r²SCAN relaxed each defect from one or more shaken starts with no symmetry, and the lowest end was searched for lower electronic and magnetic states in each functional but LAK, which is run without spin, and only where r²SCAN finds no moment. A moment that gains under 0.01 eV is dropped. That form, and up to two within 0.2 eV of it, were then relaxed with their symmetry held in a large cell of 216 sites at the crystal's own lattice, which chose between them. The resistivity is that of a lone defect in the infinite metal, to all orders in the large cell's self-consistent potential (on 4×4×4 k-points), and is averaged over its equivalent sites and orientations. One at.% is one defect for each 100 of the crystal's atoms. PBEsol, RPBE and LAK take the same structure, scaled to their own volume of the crystal. It's the cold, dilute limit, with no phonons, clusters or Kondo effect, and with no spin–orbit coupling unless that is named.", "our tests": "In our r²SCAN tests on about ten symmetric defects in six good metals, a denser mesh or a smearing of 0.04 eV changed the resistivity by at most 2%, and a cell of half the size by at most 4% (or 5% for one very weak scatterer). On 28 impurities' places, about twice as many fresh starts of the same kinds found nothing lower by more than about 0.01 eV, but other kinds of start often did. The functionals' spread is no bound on the error. Where H, B, C, N, O, F, P, S, Cl or Ar stands for a host atom, it was also searched from farther off that site. That found a lower form or pair at about one site in five, as their records say. Other guests had that search only in a few roomy hosts. About 600 of the searched sites also had a wider search in VASP, which led to a still lower form or pair at about 4% of them, so some of the rest probably have one too.", "lab check": "This method passed its lab check on elemental metals. The main method differed from the measured residual resistivities of 67 solutes and vacancies, in 12 elemental metals, by 30% on average, where our limit for passing is 35%. The 6 vacancies were off by a factor of 1.6 on average (5 too high), and the 12 solutes in cobalt by a factor of 1.6 on average (11 too low). The worst was a magnetic solute, too low by a factor of 4.9 in r²SCAN, but within a quarter in three other functionals. The main method differed from 6 less certain values, among them Ru's only two, by a factor of 2.3 on average. We found no measurement for Rh, Ir or a compound.", "host": {"formula": "Mo", "structure": "bcc", "space group": "Im-3m (229)", "a, b and c in r²SCAN, Å": [3.151, 3.151, 3.151]}, "defects": [{"defect": "Al on the Mo site", "the added resistivity in the dilute limit, in µΩ·cm per at.%, as a mean over directions": {"r²SCAN": 5.38, "PBEsol": 4.92, "RPBE": 5.22, "LAK": 6.2}, "the methods' range, as % of their mean": 24, "that resistivity from the small cell, in r²SCAN": {"relaxed": 5.36, "with the host's atoms left on their sites": 5.21}, "the relaxed defect, in r²SCAN": {"nearest atoms' distances from it, Å (and those of their sites in the perfect crystal)": ["8 Mo at 2.76 (2.73)", "6 Mo at 3.11 (3.15)"], "largest move of a host atom, Å": 0.04, "swelling of the crystal at a fixed number of sites, Å³, from the stress": -1.4, "Bader charge, e": 1.03}, "search": {"starts": 1}, "doubts": ["Some of these results are doubtful; see the notes after them."], "notes_on_the_results": {"doubts": ["Its r²SCAN energy of formation is about 0.3 eV lower than in the small cell, and so may not have converged."]}}], "series": ["The resistivity of Al in place of an atom in conductors for wiring", "The resistivity of foreign atoms on the Mo site of Mo"], "structures, in r²SCAN": {"crystal": {"primitive vectors, Å": [[-1.5755, 1.5755, 1.5755], [1.5755, -1.5755, 1.5755], [1.5755, 1.5755, -1.5755]], "atoms, Å": ["Mo 0 0 0"], "supercell, in primitive vectors": [[6, 0, 0], [0, 6, 0], [0, 0, 6]]}, "Al on the Mo site": {"place in the crystal, Å": [0.0, 0.0, 0.0], "nearest atoms, from there": ["Al 0 0 0", "Mo 1.594 1.594 -1.594", "Mo -1.594 -1.594 1.594", "Mo 1.594 -1.594 1.594", "Mo -1.594 1.594 -1.594", "Mo -1.594 1.594 1.594", "Mo 1.594 1.594 1.594", "Mo 1.594 -1.594 -1.594", "Mo -1.594 -1.594 -1.594", "Mo 3.107 0 0", "Mo -3.107 0 0", "Mo 0 3.107 0", "Mo 0 0 3.107", "Mo 0 -3.107 0", "Mo 0 0 -3.107", "Mo 0 -3.156 3.156", "Mo 0 3.156 -3.156", "Mo -3.156 0 3.156", "Mo 3.156 3.156 0", "Mo 3.156 0 3.156", "Mo -3.156 3.156 0", "Mo 0 3.156 3.156", "Mo 0 -3.156 -3.156", "Mo 3.156 0 -3.156", "Mo 3.156 -3.156 0", "Mo -3.156 0 -3.156", "Mo -3.156 -3.156 0"]}}, "run_times": ["r²SCAN relaxation of the perfect crystal in our DFT code (1 atoms): 5 s on 8 vCPUs (AMD EPYC).", "r²SCAN relaxations from several starts, without symmetry, in our DFT code (64 atoms): 919 s on 16 vCPUs (AMD EPYC).", "r²SCAN search for lower electronic states in our DFT code (64 atoms): 697 s on 16 vCPUs (AMD EPYC).", "PBEsol stresses of the perfect crystal, for its volume, in our DFT code (1 atoms): 10 s on 8 vCPUs (AMD EPYC).", "PBEsol search for lower electronic states in our DFT code (64 atoms): 220 s on 16 vCPUs (AMD EPYC).", "RPBE stresses of the perfect crystal, for its volume, in our DFT code (1 atoms): 6 s on 8 vCPUs (AMD EPYC).", "RPBE search for lower electronic states in our DFT code (64 atoms): 296 s on 16 vCPUs (AMD EPYC).", "r²SCAN relaxation in our DFT code (216 atoms): 184 s on 16 vCPUs (AMD EPYC).", "r²SCAN residual resistivity in our DFT code, 3 runs (64 to 216 atoms): 58 to 767 s each on 16 vCPUs (AMD EPYC).", "PBEsol residual resistivity in our DFT code (216 atoms): 469 s on 16 vCPUs (AMD EPYC).", "RPBE residual resistivity in our DFT code (216 atoms): 488 s on 16 vCPUs (AMD EPYC).", "LAK stresses of the perfect crystal, for its volume, in our DFT code (1 atoms): 7 s on 8 vCPUs (AMD EPYC).", "LAK residual resistivity in our DFT code (216 atoms): 488 s on 16 vCPUs (AMD EPYC).", "r²SCAN single point on the perfect supercell in our DFT code, 2 runs (64 to 216 atoms): 11 to 58 s each on 16 vCPUs (AMD EPYC).", "PBEsol single point on the perfect supercell in our DFT code (216 atoms): 51 s on 16 vCPUs (AMD EPYC).", "RPBE single point on the perfect supercell in our DFT code (216 atoms): 58 s on 16 vCPUs (AMD EPYC).", "r²SCAN stresses of the perfect crystal, for its volume, in our DFT code (1 atoms): 6 s on 8 vCPUs (AMD EPYC)."]}